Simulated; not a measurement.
{"formula": "WSe2", "space_group": "P6_3/mmc", "property": "a dopant's or impurity's charge states, levels and formation energy", "of": {"defect": "interstitial Fe"}, "series": ["Guests between the atoms in WSe2 (P6_3/mmc)", "Fe between the atoms in different crystals"], "results": {"r²SCAN+rVV10": {"method": {"name": "r²SCAN+rVV10 supercell at one k-point, searched from several starting structures in PBEsol, corrected for its size, and set against HSE06's band edges, with the energies of the states that are stable or nearly so from a larger supercell of 114 atoms at four k-points", "program": "VASP 6.6.1 for the supercells and the alignment of the band edges, and our DFT code for the host's permittivities, gap in HSE06 and competing phases, with our own scripts for the search, the relaxations and the size correction", "known_error": "As it's run here, against 10 measured levels of interstitials (all in Si or Ge), this method was 0.08 eV off on average, or 7% of the gap (18% at worst), where guessing mid-gap is 27% off. Any that it didn't find in the gap (2) count as at its edge. That passed our mark. The tests of the method as it's run here weren't blind: the calculation, and our rules for which values count, were refined after results on those cases had been seen, though nothing was fitted to them. Formation energies were checked only for 8 interstitial 3d metals in Si, and were 0.43 eV (16%) from measured ones on average, and mostly too low.", "formation_energies": "They are VASP's, all lowered by 0.01 eV, which is our DFT code's difference from it on single points at a charge of +1, each with its own elements. That is because VASP's PAW files here are lighter."}, "values": {"host_band_gap_in_HSE06_eV": 1.5, "stable_charges": [1, 0, -1], "transition_levels": [{"charges": "+1/0", "above_valence_band_eV": 1.02, "below_conduction_band_eV": 0.48}, {"charges": "0/-1", "above_valence_band_eV": 1.37, "below_conduction_band_eV": 0.13}], "formation_energy_with_fermi_level_at_valence_band_top_eV": {"+2": 1.84, "+1": 1.75, "0": 2.77, "-1": 4.14, "-2": 5.81}, "formation_energy_with_fermi_level_in_mid_gap_eV": 2.5, "growth_for_these_energies": {"favours_the_defect": "most", "chemical_potentials_from_elements_at_0_K_eV": {"Fe": 0.0}, "in_equilibrium_with": ["elemental Fe"]}, "unpaired_electrons": {"+1": 3, "0": 2, "-1": 1}}, "bader_charges": {"method": "Bader's partition of r²SCAN+rVV10's density in our DFT code, on VASP's structures and spins, in units of e. They are usually much smaller than formal charges.", "by_the_cell's_charge": {"+1": {"guest": 0.66, "nearest_neighbours": [{"element": "Se", "count": 4, "mean_charge": -0.67, "in_the_perfect_crystal": -0.59}]}, "0": {"guest": 0.5, "nearest_neighbours": [{"element": "Se", "count": 4, "mean_charge": -0.66, "in_the_perfect_crystal": -0.59}]}, "−1": {"guest": 0.43, "nearest_neighbours": [{"element": "W", "count": 1, "mean_charge": 1.08, "in_the_perfect_crystal": 1.17}, {"element": "Se", "count": 4, "mean_charge": -0.67, "in_the_perfect_crystal": -0.59}]}}}, "second_code": {"method": "Our DFT code repeated the stable states in r²SCAN+rVV10 as single points on VASP's structures and spins, with its own PAW files and its own energies of the elements. It then searched each for a lower electronic state, with the spin free and the atoms held. The structures, the band edges, any change in a larger supercell and any hydrogen-like estimate are taken from the first calculation, so those aren't checked.", "levels_above_valence_band": {"(+1/0)": {"VASP_eV": 1.02, "dft_eV": 1.03, "difference_as_percent_of_the_gap": 1.1}, "(0/−1)": {"VASP_eV": 1.37, "dft_eV": 1.4, "difference_as_percent_of_the_gap": 1.5}}, "formation_energy_from_the_elements_in_mid_gap": {"VASP_eV": 2.52, "dft_eV": 2.5, "difference_as_percent": -0.5}, "search_by_charge": {"+1": "It found no state more than 0.05 eV lower.", "0": "It found no state more than 0.05 eV lower.", "−1": "It found no state more than 0.05 eV lower."}}}, "HSE06": {"method": {"name": "HSE06 supercell at one k-point, with the atoms relaxed from where r²SCAN+rVV10 left them after a search in PBEsol, and corrected for its size, with r²SCAN+rVV10's changes of energy in a larger supercell of 114 atoms at four k-points", "program": "Our DFT code, after the semilocal runs in VASP 6.6.1, with our own scripts for the search, the relaxations and the size correction", "known_error": "As it's run here, against 9 measured levels of interstitials (all in Si or Ge), this method was 0.13 eV off on average, or 12% of the gap (28% at worst), where guessing mid-gap is 26% off. Any that it didn't find in the gap (2) count as at its edge. That missed our pass mark, since it lacked over a fifth of the levels. It gave no value for 1 more. The tests of the method as it's run here weren't blind: the calculation, and our rules for which values count, were refined after results on those cases had been seen, though nothing was fitted to them."}, "values": {"host_band_gap_eV": 1.51, "stable_charges": [1, 0], "transition_levels": [{"charges": "+1/0", "above_valence_band_eV": 1.38, "below_conduction_band_eV": 0.14}]}, "second_code": {"method": "For a random sample, VASP repeated this study in HSE06 with its own PAW files, from the same structures of r²SCAN's, which it relaxed. It shares the host's gap, the step from the supercell's k-point to the valence-band top, the permittivity and r²SCAN's changes in a larger supercell. It tried only the spins that r²SCAN had, and made no search for a lower state.", "levels_above_valence_band": {"(+1/0)": {"dft_eV": 1.38, "VASP_eV": 1.4, "difference_as_percent_of_the_gap": 1.6}}, "differences": "The charges that come out stable in the supercell, before any doubt of them, are +1, 0 in our DFT code, but +2, +1, 0 in VASP.", "formation_energy_from_the_elements_in_mid_gap": {"dft_eV": 2.09, "VASP_eV": 2.0, "difference_as_percent": -4.2}}}, "DD-RSH-CAM": {"method": {"name": "DD-RSH-CAM supercell at one k-point, with the atoms relaxed from where r²SCAN+rVV10 left them after a search in PBEsol, and corrected for its size, with r²SCAN+rVV10's changes of energy in a larger supercell of 114 atoms at four k-points", "program": "Our DFT code, after the semilocal runs in VASP 6.6.1, with our own scripts for the search, the relaxations and the size correction", "known_error": "As it's run here, against 9 measured levels of interstitials (all in Si or Ge), this method was 0.23 eV off on average, or 20% of the gap (54% at worst), and mostly too high, where guessing mid-gap is 26% off. Any that it didn't find in the gap (2) count as at its edge. That missed our pass mark, since it lacked over a fifth of the levels. It gave no value for 1 more. The tests of the method as it's run here weren't blind: the calculation, and our rules for which values count, were refined after results on those cases had been seen, though nothing was fitted to them."}, "values": {"host_band_gap_eV": 1.51, "stable_charges": [2, 1, 0], "transition_levels": [{"charges": "+2/+1", "above_valence_band_eV": 0.68, "below_conduction_band_eV": 0.83}, {"charges": "+1/0", "above_valence_band_eV": 1.45, "below_conduction_band_eV": 0.06}], "capture_of_a_carrier": {"check_of_the_relaxation_energy": {"method": "r²SCAN+rVV10 in VASP, on its own structures, corrected for each cell's size", "in_the_first_supercell_at_one_k_point_eV": 0.05, "in_114_atoms_with_four_k_points_eV": 0.05}, "charge_before": 2, "captures": "electron", "zero_phonon_line_eV": 0.83, "relaxation_energy_eV": 0.05, "mean_phonon_energy_meV": null, "huang_rhys_factor": null, "classical_barrier_to_nonradiative_capture_eV": null, "emission_peak_if_radiative_eV": 0.77, "emission_width_at_300_K_eV": 0.12}}, "second_code": {"method": "For a random sample, VASP repeated this study in DD-RSH-CAM with its own PAW files, from the same structures of r²SCAN's, which it relaxed. It shares the host's gap, the step from the supercell's k-point to the valence-band top, the permittivity and r²SCAN's changes in a larger supercell. It tried only the spins that r²SCAN had, and made no search for a lower state.", "levels_above_valence_band": {"(+2/+1)": {"dft_eV": 0.68, "VASP_eV": 0.81, "difference_as_percent_of_the_gap": 8.1}, "(+1/0)": {"dft_eV": 1.45, "VASP_eV": 1.48, "difference_as_percent_of_the_gap": 2.5}}}}}, "formation_energy_from_the_elements_in_mid_gap": {"about": "The guest comes from its element at 0 K, and any atom that it replaces returns to its own, so no compound limits their chemical potentials. The Fermi level is in the middle of HSE06's gap, and each method has its own lowest charge there. The elements have r²SCAN's structures and magnetic orders in each method, but for weak moments and moves worth under 0.05 eV, and any change that r²SCAN found in a larger supercell is added in each. Unless it's noted otherwise, the r²SCAN and rev-vdW-DF2 values are VASP's, shifted by our DFT code's difference from it on single points in r²SCAN. The HSE06 value comes from the same code and supercells as its levels, with no dispersion forces. The rev-vdW-DF2 value comes from single points in VASP on r²SCAN's structures and spins, at each charge within 0.5 eV of the lowest in r²SCAN. HSE06's and rev-vdW-DF2's formation energies haven't been checked against measurements. HSE06's value rests on elemental Fe, and a hybrid is poorly suited to a magnetic metal.", "r²SCAN+rVV10": {"program": "VASP, shifted towards our DFT code", "charge": 1, "energy_eV": 2.5}, "HSE06": {"program": "our DFT code", "charge": 1, "energy_eV": 2.09, "by_charge_with_fermi_level_at_valence_band_top_eV": {"+1": 1.33, "0": 2.71}}, "rev-vdW-DF2": {"program": "VASP, shifted towards our DFT code", "charge": 1, "energy_eV": 2.68}, "agreement": {"on_the_sign": "they agree", "spread_eV": 0.59, "spread_as_percent_of_the_mean_size": 24}}, "explaining_quantities": {"about": "These are for the first supercell, and the charges that came out stable, except those whose energy is only an estimate. Each functional relaxes from the last one's structure, and stops once it's predicted to gain under 8 meV more (16 in r²SCAN, after its first step), so distances may be a few hundredths of an Å off its own minimum, or still the last one's. One k-point can split bonds that should be equal, by as much as 6% for a soft centre in a narrow gap, and so a splitting of that size doesn't show a real distortion. A guest's move off its site may be false too. Orbitals are Kohn–Sham ones at the supercell's one k-point, which misses the band edges, and count from that functional's own valence-band top with no correction for the cell's charge, so they aren't transition levels. The nearest atoms needn't all be bonded.", "host_band_edges_on_r²SCAN+rVV10's_structure_with_the_mean_potentials_aligned": {"r²SCAN+rVV10": {"valence_band_top_eV": 0.0, "conduction_band_bottom_eV": 1.12}, "HSE06": {"valence_band_top_eV": -0.2, "conduction_band_bottom_eV": 1.3}}, "host_static_permittivity_in_r²SCAN_principal_values": [6.3, 14.6, 14.6], "r²SCAN+rVV10": {"moments_and_shares": "within VASP's atomic spheres", "by_charge": {"+1": {"nearest_atoms_Å": {"Se": [2.28, 2.33, 2.33, 2.33]}, "largest_move_of_a_host_atom_Å": 0.18, "the_cell's_moment_μB": 3, "moment_on_the_guest_μB": 2.53, "highest_filled_orbital": {"eV": 0.04, "percent_on_the_guest": 75}, "lowest_empty_orbital": {"eV": 1.03, "percent_on_the_guest": 28}}, "0": {"no_atom_moved_in_this_functional": true, "nearest_atoms_Å": {"Se": [2.24, 2.25, 2.29, 2.29], "W": [2.77]}, "largest_move_of_a_host_atom_Å": 0.14, "the_cell's_moment_μB": 2, "moment_on_the_guest_μB": 1.96, "highest_filled_orbital": {"eV": 0.63, "percent_on_the_guest": 47}, "lowest_empty_orbital": {"eV": 1.2, "percent_on_the_guest": 23}}, "-1": {"nearest_atoms_Å": {"Se": [2.22, 2.24, 2.26, 2.27], "W": [2.71]}, "largest_move_of_a_host_atom_Å": 0.15, "the_cell's_moment_μB": 1, "moment_on_the_guest_μB": 1.7, "highest_filled_orbital": {"eV": 0.93, "percent_on_the_guest": 34}, "lowest_empty_orbital": {"eV": 1.4, "percent_on_the_guest": 32}}}}, "HSE06": {"moments_and_shares": "Hirshfeld's and Voronoi's, in our DFT code", "by_charge": {"+1": {"nearest_atoms_Å": {"Se": [2.29, 2.38, 2.38, 2.38]}, "largest_move_of_a_host_atom_Å": 0.23, "the_cell's_moment_μB": 3, "moment_on_the_guest_μB": 2.68, "highest_filled_orbital": {"eV": -0.25, "percent_on_the_guest": 2}, "lowest_empty_orbital": {"eV": 1.66, "percent_on_the_guest": 10}}, "0": {"nearest_atoms_Å": {"Se": [2.3, 2.33, 2.35, 2.35], "W": [2.79]}, "largest_move_of_a_host_atom_Å": 0.15, "the_cell's_moment_μB": 2, "moment_on_the_guest_μB": 2.47, "highest_filled_orbital": {"eV": 1.24, "percent_on_the_guest": 14}, "lowest_empty_orbital": {"eV": 1.77, "percent_on_the_guest": 6}}}}, "DD-RSH-CAM": {"moments_and_shares": "Hirshfeld's and Voronoi's, in our DFT code", "by_charge": {"+2": {"nearest_atoms_Å": {"Se": [2.35, 2.42, 2.43, 2.43]}, "largest_move_of_a_host_atom_Å": 0.3, "the_cell's_moment_μB": 4, "moment_on_the_guest_μB": 3.62, "highest_filled_orbital": {"eV": -0.25, "percent_on_the_guest": 0}, "lowest_empty_orbital": {"eV": 1.32, "percent_on_the_guest": 23}}, "+1": {"nearest_atoms_Å": {"Se": [2.3, 2.4, 2.4, 2.41]}, "largest_move_of_a_host_atom_Å": 0.26, "the_cell's_moment_μB": 3, "moment_on_the_guest_μB": 2.87, "highest_filled_orbital": {"eV": -0.19, "percent_on_the_guest": 64}, "lowest_empty_orbital": {"eV": 1.74, "percent_on_the_guest": 6}}, "0": {"nearest_atoms_Å": {"Se": [2.31, 2.38, 2.38, 2.39], "W": [2.89]}, "largest_move_of_a_host_atom_Å": 0.23, "the_cell's_moment_μB": 2, "moment_on_the_guest_μB": 2.8, "highest_filled_orbital": {"eV": 1.33, "percent_on_the_guest": 7}, "lowest_empty_orbital": {"eV": 1.8, "percent_on_the_guest": 4}}}}}, "structure": {"host": {"relaxed_in": "r²SCAN+rVV10", "relaxed_by": "our DFT code", "cell": {"a": 3.3, "c": 13.151}, "sites": [["W", "2c", "1/3", "2/3", 0.25], ["Se", "4f", "1/3", "2/3", 0.6234]], "starting_structure": "a measured one from the Crystallography Open Database"}, "defect_in_r²SCAN+rVV10": {"supercell_vectors_Å": [[9.9, 0.0, 0.0], [4.95, 8.574, 0.0], [0.0, 0.0, 13.151]], "the_16_nearest_atoms_from_the_guest_by_charge_Å": {"+1": [["Se", 0.0, 0.0, -2.28], ["Se", 0.0, 1.98, 1.22], ["Se", 1.72, -0.99, 1.22], ["Se", -1.72, -0.99, 1.22], ["W", 0.0, -0.01, 2.87], ["Se", 1.65, 2.85, -2.15], ["Se", -1.65, 2.86, -2.15], ["Se", 3.3, -0.01, -2.15], ["Se", -3.3, -0.01, -2.15], ["Se", 1.65, -2.86, -2.15], ["Se", -1.65, -2.86, -2.15], ["Se", 0.0, -3.81, 1.19], ["Se", -3.3, 1.91, 1.19], ["Se", 3.31, 1.91, 1.2], ["W", -1.68, -0.97, -3.84], ["W", 0.0, 1.95, -3.84]], "0": [["Se", -1.69, -0.98, 1.1], ["Se", 0.1, 0.05, -2.25], ["Se", 0.1, 2.0, 1.1], ["Se", 1.79, -0.92, 1.1], ["W", 0.09, 0.04, 2.77], ["Se", -3.22, 0.03, -2.18], ["Se", -1.57, -2.81, -2.19], ["Se", -3.22, 1.95, 1.12], ["Se", 0.08, -3.76, 1.12], ["Se", -1.57, 2.9, -2.19], ["Se", 1.73, -2.82, -2.19], ["Se", 1.72, 2.89, -2.19], ["Se", 3.37, 0.03, -2.19], ["Se", 3.4, 1.96, 1.12], ["W", -1.58, -0.92, -3.86], ["W", -3.24, 0.05, 2.8]], "-1": [["Se", 0.04, -0.02, -2.22], ["Se", 0.08, 1.99, 1.02], ["Se", -1.72, -1.05, 1.02], ["Se", 1.76, -0.98, 1.04], ["W", 0.03, -0.01, 2.7], ["Se", -3.26, 1.89, 1.07], ["Se", -3.25, -0.03, -2.2], ["Se", -1.6, 2.84, -2.2], ["Se", -1.61, -2.87, -2.2], ["Se", 1.69, 2.84, -2.21], ["Se", 0.05, -3.83, 1.08], ["Se", 1.7, -2.87, -2.2], ["Se", 3.34, -0.02, -2.2], ["Se", 3.36, 1.9, 1.08], ["W", -1.61, 2.83, 2.74], ["W", -3.26, -0.01, 2.75]]}}}, "notes": {"on all the methods": ["Charges from +4 to −2 were calculated, in a supercell of 54 atoms whose images lie 9.9 Å apart. There, at one mean-value k-point, away from Γ, VASP relaxed 97 defect structures with PBEsol, and then, with r²SCAN+rVV10, the best at each charge that the defect held. A relaxation stops, often at its first step in the second functional, once it is predicted to gain under 4 meV more in the first or 8 meV in the second (16 after its first step), and that gain is counted. One that runs out of steps may have up to 50 meV left. The size correction (after Kumagai and Oba) uses a static permittivity of 6.4 to 14.6 by axis. That correction takes the crystal as uniform, and served for the search's comparisons of sites, structures and spins in PBEsol and r²SCAN+rVV10, and for relaxation energies. For the formation energies and levels it was then replaced, in each functional and supercell, by a like correction for a Gaussian charge in a stack of dielectric slabs, one for each layer, with 0.7 Å of vacuum between them and the same overall permittivities. That includes a dipole across the nearest gap between layers, whose size was matched to the far atoms' potentials. None of the tests against measurements used the slabs. Of the structures in PBEsol, 60 began from random places, at charges of +2, +1, 0, −1 and −2, and seven of these came to no usable end. Where PBEsol left other forms near the best there, the lowest few were relaxed in r²SCAN+rVV10 too. That stage found no clearly lower state that is counted. Since the first supercell's size can decide between close structures, one more of them, at a charge of +2, was relaxed in r²SCAN+rVV10 in a larger one too. No clearly lower state came of that.", "Only its likeliest places and some random ones were calculated, so a lower one may have been missed.", "A guest that takes a host atom's site, and leaves that atom between the others, can count as this defect too, but the search often misses such forms. The values aren't compared with those of the two as separate defects, which may cost less.", "Only the nearest neighbours are listed, so longer bonds may be left out.", "Every value leaves out spin–orbit coupling, which in r²SCAN+rVV10 narrows the host's gap by 0.08 eV (7%).", "The host was relaxed with its symmetry kept. On a coarser k-mesh that both codes took, VASP's gap with the supercell's PAW files differs from our DFT code's in HSE06 by +0.019 eV (+1.3%), and in DD-RSH-CAM by +0.040 eV (+2.7%).", "DD-RSH-CAM's share of exact exchange comes from the electronic permittivity in r²SCAN, and wasn't made self-consistent. Fitted to the screening in the random-phase approximation on r²SCAN's bands, its inverse range is 1.36 Å⁻¹.", "The search can still miss a lower structure. In 91 settled defects of a random sample, twelve further random starting structures at each charge that they held lowered the least energy at some Fermi level by over 0.1 eV in 11, in r²SCAN's first supercell. The median of those falls was 0.4 eV (17% of the gap), and the largest 1.9 eV. Counting unstable charges too, 27 of 424 states fell by over 0.1 eV. This record's values include no such further random structures.", "To scale any error here, 0.1 eV is 6.7% of this crystal's gap in HSE06. The tests and other runs of ours that the methods' notes cite mostly used earlier builds of the programs."], "on r²SCAN+rVV10": ["Aligned by the mean electrostatic potential, HSE06's valence-band top lies 0.20 eV below r²SCAN+rVV10's, and its conduction-band bottom 0.18 eV above r²SCAN+rVV10's, whose gap is 1.12 eV with the supercell's settings. Unless it is said below, a deep level stays put while those edges move, so its depth changes by that edge's shift.", "With r²SCAN+rVV10, VASP also relaxed the states that are stable or nearly so in a larger supercell, of 114 atoms whose images lie 14.4 Å apart, and corrected them likewise. That changed their energies by +0.03 eV at +2, +0.01 eV at +1, +0.02 eV at 0, −0.03 eV at −1 and −0.08 eV at −2. In that cell they and the perfect crystal were last relaxed with four k-points in place of one, which by itself changed their energies by up to 0.01 eV. The results include those changes, while the structures and the relaxation that follows a capture are the first cell's. Any other charge takes the change of the nearest one that was repeated.", "At a charge of +1, with three unpaired electrons and 87% of the atoms' spin on one Fe, it has 4 Se at 2.28 to 2.33 Å. At a charge of 0, with two unpaired electrons and 84% of the atoms' spin on one Fe, it has 4 Se at 2.24 to 2.29 Å. At a charge of −1, with one unpaired electron and 71% of the atoms' spin on one Fe, it has 4 Se at 2.22 to 2.27 Å and 1 W at 2.71 Å.", "The atoms then move, by 2.5 amu^½ Å in mass-weighted distance, and give 0.19 eV to phonons. By the forces that set off that motion, the phonons' mean energy is 25 meV. Any error in HSE06's gap passes into these energies. This isn't the light of a transition within Fe's own d or f shells, which wasn't calculated. In our tests of an earlier version of this method in GaN, emission peaks were 0.15 to 0.9 eV too low, or 4 to 26% of its gap. In r²SCAN+rVV10 a larger supercell with four k-points makes the relaxation energy 32% lower. If the defect's level is nearly degenerate, those four can hide a real Jahn–Teller distortion, and that cell's value may itself be too low. Neither cell's value is known to be right. This capture's own is the first cell's, so it and the distance, Huang–Rhys factor, barrier and emission that go with it can't be trusted. The zero-phonon line doesn't depend on it.", "Each layer's mean position in its plane was held, since in a supercell one defect can make whole layers slide, as it couldn't in a large crystal. Where Fe has a partly filled d or f shell, its levels are less sure, since r²SCAN misplaces such a shell.", "No formation energy is given at a charge of +4, where the spin that lay lowest in PBEsol had some of its charge in a band, so that the one that was kept may be an excited state.", "At a charge of −2, where it isn't stable, the last carriers may be the band's own, which only so small a cell holds near the defect. The level (0/−1) lies inside r²SCAN's own conduction band, and would leave the gap if it moved with that edge to HSE06's.", "The chemical potentials rest on energies at 0 K in r²SCAN+rVV10, by our DFT code, of the elements, the host and any competing phases, each relaxed within its symmetry and searched for lower magnetic states in small cells. Those phases were picked from lists of known and predicted crystals by earlier calculations and learned potentials' estimates, so one may have been missed. Unmeasured cells that seem to be only the host with a little of the guest weren't counted."], "on HSE06": ["Our DFT code then relaxed the perfect cell and seven of the defect's structures in HSE06, on the same lattice but without dispersion forces. The perfect cell's atoms moved by up to 0.01 Å, which gained 0.03 eV, and the defect's structures were given the same moves beforehand. The valence-band top and the gap of 1.51 eV are HSE06's by our DFT code for the crystal's own cell, whose atoms were relaxed likewise, but on a k-mesh and with its symmetry kept. That widened the gap by 0.01 eV.", "At each structure's end our DFT code searched for a lower electronic state, with the net spin free. The atoms were held in that search, so it can miss a state that is lower only once they have moved. At a charge of −2 the state that counts is that search's, with opposed moments and no net spin, and lies 0.54 eV below the state with no net spin from which the search began, which is part of its gain on relaxing.", "With r²SCAN+rVV10, VASP also relaxed the states that are stable or nearly so in a larger supercell, of 114 atoms whose images lie 14.4 Å apart, and corrected them likewise. That changed their energies by +0.03 eV at +2, +0.01 eV at +1, +0.02 eV at 0, −0.03 eV at −1 and −0.08 eV at −2. In that cell they and the perfect crystal were last relaxed with four k-points in place of one, which by itself changed their energies by up to 0.01 eV. HSE06 wasn't run in that cell, and its energies at those charges are given the same changes. Any other charge takes the change of the nearest one that was repeated.", "As the Fermi level rises through the gap, the defect's charge goes from +1 to 0. (+1/0) lies 1.38 eV above the valence-band top and 0.14 eV below the conduction-band bottom. No negative state was found to be stable in the gap (though the crossing (0/−1) lies only 0.14 eV inside the conduction band).", "At a charge of +1, with three unpaired electrons and 86% of the atoms' spin on one Fe, it has 4 Se at 2.29 to 2.38 Å. At a charge of 0, with two unpaired electrons and 78% of the atoms' spin on one Fe, it has 4 Se at 2.30 to 2.35 Å and 1 W at 2.79 Å.", "In HSE06 some of the charge is in a band at a charge of +4, so that state is left out.", "The defect's own relaxation in HSE06 gained 0.06 eV at +2, 0.04 eV at +1, 0.12 eV at 0, 0.12 eV at −1 and 0.55 eV at −2.", "Each layer's mean position in its plane was held, since in a supercell one defect can make whole layers slide, as it couldn't in a large crystal. Where Fe has a partly filled d or f shell, its levels are less sure, since its starting structures and spins come from semilocal functionals, and a hybrid too can misplace such a shell."], "on DD-RSH-CAM": ["Our DFT code then relaxed the perfect cell and seven of the defect's structures in DD-RSH-CAM, on the same lattice but without dispersion forces. The perfect cell's atoms moved by up to 0.01 Å, which gained 0.02 eV, and the defect's structures were given the same moves beforehand. The valence-band top and the gap of 1.51 eV are DD-RSH-CAM's by our DFT code for the crystal's own cell, whose atoms were relaxed likewise, but on a k-mesh and with its symmetry kept. That widened the gap by 0.01 eV. DD-RSH-CAM's share of exact exchange falls from 100% at short range to 8% at long range, which is the inverse of the crystal's electronic permittivity, and is half way between at 0.4 Å. Where a band edge is made of d levels whose shell isn't full, DD-RSH-CAM's gap can be far too wide: by 1 to 3 eV in the monoxides from MnO to NiO (Liu et al., 2020, J. Phys.: Condens. Matter 32, 015502). In our tests it is 0.7 eV too wide in TiO₂, whose shell is empty, and in LiCoO₂, whose cobalt has no moment, it is 6.5 eV where HSE06 gives 4.2.", "At each structure's end our DFT code searched for a lower electronic state, with the net spin free. The atoms were held in that search, so it can miss a state that is lower only once they have moved. At a charge of −2 it found a state 1.76 eV lower, with a net moment of 2.0 μB, which isn't counted, since a carrier is in a band or a wide orbital there, which gains too much by exchange with itself in so small a cell.", "With r²SCAN+rVV10, VASP also relaxed the states that are stable or nearly so in a larger supercell, of 114 atoms whose images lie 14.4 Å apart, and corrected them likewise. That changed their energies by +0.03 eV at +2, +0.01 eV at +1, +0.02 eV at 0, −0.03 eV at −1 and −0.08 eV at −2. In that cell they and the perfect crystal were last relaxed with four k-points in place of one, which by itself changed their energies by up to 0.01 eV. DD-RSH-CAM wasn't run in that cell, and its energies at those charges are given the same changes. Any other charge takes the change of the nearest one that was repeated.", "As the Fermi level rises through the gap, the defect's charge goes from +2 to +1, then 0. (+2/+1) lies 0.68 eV above the valence-band top and 0.83 eV below the conduction-band bottom. (+1/0) lies 1.45 eV above the valence-band top and 0.06 eV below the conduction-band bottom. No negative state was found to be stable in the gap (though the crossing (0/−1) lies only 0.15 eV inside the conduction band).", "That puts (+1/0) 0.48 eV and (0/−1) 0.13 eV below HSE06's conduction-band bottom.", "At a charge of +2, with four unpaired electrons and 89% of the atoms' spin on one Fe, it has 4 Se at 2.35 to 2.43 Å. At a charge of +1, with three unpaired electrons and 91% of the atoms' spin on one Fe, it has 4 Se at 2.30 to 2.41 Å. At a charge of 0, with two unpaired electrons and 75% of the atoms' spin on one Fe, it has 4 Se at 2.31 to 2.39 Å.", "In DD-RSH-CAM some of the charge is in a band at a charge of +4, so that state is left out.", "The defect's own relaxation in DD-RSH-CAM gained 0.17 eV at +2, 0.10 eV at +1, 0.32 eV at 0, 0.40 eV at −1 and 0.04 eV at −2.", "At a charge of +2 the defect can capture an electron from the conduction-band bottom, which frees 0.83 eV. The atoms then move, by 1.0 amu^½ Å in mass-weighted distance, and give 0.05 eV to phonons, so the emission peaks at 0.77 eV. They relax too little within the cell for the phonons' energy to be told from noise, but by a classical estimate the band is 0.12 eV wide at half its height at 300 K. As it came, that energy is 29 meV, for a Huang–Rhys factor of 1.9, which is only for information. The two states' parabolas cross 2.8 eV up, which is the classical barrier to capture without light. Any error in DD-RSH-CAM's gap passes into these energies. This isn't the light of a transition within Fe's own d or f shells, which wasn't calculated. With so little relaxation the barrier can't be told from noise either. This hybrid's light, as it's calculated here, wasn't checked against measurement.", "Each layer's mean position in its plane was held, since in a supercell one defect can make whole layers slide, as it couldn't in a large crystal. Where Fe has a partly filled d or f shell, its levels are less sure, since its starting structures and spins come from semilocal functionals, and a hybrid too can misplace such a shell."]}, "run_times": ["HSE06 single point, with a search for lower states, in our DFT code (54 atoms): 453 s on 8 vCPUs (AMD EPYC).", "HSE06 relaxation, with a search for lower states, in our DFT code, 8 runs (54 to 55 atoms): 237 to 6,692 s each on 8 vCPUs (AMD EPYC, Intel Xeon).", "HSE06 band edges of the host in our DFT code, 2 runs (6 atoms): 6 to 14 s each on 16 vCPUs (Intel Xeon).", "HSE06 relaxation of the host's own cell in our DFT code (6 atoms): 26 s on 8 vCPUs (Intel Xeon).", "DD-RSH-CAM single point, with a search for lower states, in our DFT code (54 atoms): 849 s on 8 vCPUs (Intel Xeon).", "DD-RSH-CAM relaxation, with a search for lower states, in our DFT code, 8 runs (54 to 55 atoms): 337 to 12,876 s each on 8 vCPUs (AMD EPYC, Intel Xeon).", "DD-RSH-CAM band edges of the host in our DFT code, 2 runs (6 atoms): 10 to 19 s each on 16 vCPUs (Intel Xeon).", "DD-RSH-CAM relaxation of the host's own cell in our DFT code (6 atoms): 17 s on 8 vCPUs (Intel Xeon).", "DD-RSH-CAM single point, with a search for lower states, in our DFT code (55 atoms): 57 s on one H100.", "HSE06 single point of a reference in our DFT code (1 atoms): 43 s on 8 vCPUs (AMD EPYC).", "r²SCAN+rVV10 single point, with a search for lower states, in our DFT code, 4 runs (54 to 55 atoms): 116 to 622 s each on 8 vCPUs (AMD EPYC, Intel Xeon).", "r²SCAN+rVV10 single point of a reference in our DFT code (1 atoms): 4 s on 8 vCPUs (AMD EPYC)."]}